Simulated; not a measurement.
{"formula": "MnMo6Se8", "space_group": "R-3", "property": "relaxed structure and formation energy", "method": {"name": "r²SCAN", "program": "dft", "known_error": "On magnetic metals in our tests, it missed measured formation enthalpies by 0.08 eV per atom and volumes by 2% on average. Its competing phases and elements may have used any of our builds. Put on one zero, their energies agreed within 0.13 meV per atom in nine of ten, but about one magnetic run in fifty ended in another state."}, "notes": ["A learned potential took the relaxation's first steps, and DFT finished it. No distortion of lower symmetry was looked for, except any that an order of spins or orbitals brings, so the crystal may be unstable against one.", "The hull is built from a list of measured and predicted phases of these elements, in the same method. Most of those were relaxed by a learned potential and then loosely by DFT, which in a few left the potential's cell as it was.", "In our tests the cohesive energies of 22 transition metals missed by 0.4 eV per atom on average, and a compound carries its elements' errors in proportion.", "The states at the Fermi level are averaged over about 0.1 eV.", "A label such as Se1 counts that element's sites, in the structure's order.", "The formation energy is relative to antiferromagnetic δ-Mn (lower in r²SCAN than its usual form), bcc Mo and trigonal Se.", "Our list of phases has no other structure of this formula, so none was compared.", "The relaxed crystal is itself among the listed phases, one from the Materials Project.", "Without a U, r²SCAN can turn an insulating sulfide or selenide with moments into a metal, as r²SCAN did GaV₄S₈ in our tests, though most such metals had no gap in HSE06 either.", "r²SCAN can give a metal moments that are too large, or that the real one lacks, and can choose the wrong order."], "caution": "Some of these results are doubtful; see the notes after them.", "values": {"formation_energy_eV_per_atom": -0.609, "energy_above_hull_meV_per_atom": 40, "cohesive_energy_eV_per_atom": 4.42, "band_gap_eV": 0.0, "states_at_fermi_level_per_eV_per_atom": 0.39, "unenhanced_sommerfeld_coefficient_mJ_per_K2_per_mol_of_atoms": 0.92, "density_g_per_cm3": 6.8, "volume_Å3_per_atom": 20.54, "magnetic_order": "antiferromagnetic", "kind_of_order_is_decided_in_this_method": true, "net_moment_μB_per_formula_unit": 0.0, "dimensions_of_bonding": 3, "is_polar": false, "nearest_neighbours_Å": {"Mn–Se": 2.49, "Mo–Se": 2.54}, "neighbours": {"Mn": "8 Se (2 at 2.49 and 6 at 3.22 Å, the nearest two 180° apart)", "Mo": "5 Se at 2.54 to 2.71 Å and 4 Mo (2 at 2.67 and 2 at 2.70 Å)", "Se1": "1 Mn at 2.49 Å and 3 Mo at 2.54 Å", "Se2": "4 Mo at 2.56 to 2.71 Å and 1 Mn at 3.22 Å"}, "lowest_mixture_of_other_formulas": [{"formula": "MoSe2", "space_group": "R3m", "share_of_atoms": 0.7, "formation_energy_eV_per_atom": -0.749, "structure_is_from": "the Materials Project"}, {"formula": "Mo", "share_of_atoms": 0.167}, {"formula": "MnSe", "space_group": "F-43m", "share_of_atoms": 0.133, "formation_energy_eV_per_atom": -0.94, "structure_is_from": "the Materials Project"}], "energy_above_that_mixture_meV_per_atom": 40}, "structure": {"cell": {"a": 9.745, "c": 11.237}, "sites": [["Mn", "3a", 0, 0, 0], ["Mo", "18f", 0.0181, 0.1667, 0.4014], ["Se", "6c", 0, 0, 0.2216], ["Se", "18f", 0.0054, 0.3815, 0.255]], "relaxed_in": "r²SCAN", "before_relaxation": {"source": "a calculated one from the Alexandria database", "space_group": "R-3", "cell": {"a": 9.709, "c": 11.272}, "sites": [["Mn", "3a", 0, 0, 0], ["Mo", "18f", 0.0203, 0.1706, 0.3995], ["Se", "6c", 0, 0, 0.2204], ["Se", "18f", 0.0019, 0.3814, 0.2536]]}}, "notes_on_the_results": {"notes": ["Through its 8 Se, Mn shares edges with 6 Mo, and corners with 18 Mo. Through its 5 Se, Mo shares edges with 1 Mn and 5 Mo, and corners with 3 Mn and 4 Mo (Mo–Se–Mo 126 to 130°).", "The MnSe in the mixture lies 40 meV per atom below its usual form, which is in space group Fm-3m (COD 1541251).", "A non-collinear magnetic order, of which none was calculated, is likely to be lower.", "In its magnetic order, a distortion shifts atoms by up to 0.01 Å, which is averaged out in the structure that is given.", "Its Fermi level lies about 0.4 eV below a gap of about 0.8 eV, with 4 holes between them for every 30 atoms."]}, "run_times": {"relaxation_and_ground_state": ["The learned potential PET-OMat, first guess at the structure, which DFT may not use (15 atoms): 8 s on 4 vCPUs (Intel Xeon).", "r²SCAN single point, 2 runs (15 atoms, spin-polarised): 22 s (32 k-points) and 23 s (54 k-points, light settings) on 4 vCPUs (Intel Xeon).", "r²SCAN single point, 11 runs (spin-polarised): from 7 s (15 atoms, 54 k-points, light settings) to 91 s (30 atoms, 80 k-points, light settings) on 16 vCPUs, summing to 7.8 min.", "r²SCAN relaxation, 3 runs (spin-polarised): from 18 s (15 atoms, 128 k-points, 6 steps) to 97 s (15 atoms, 128 k-points, 11 steps) on 16 vCPUs, summing to 3.5 min.", "r²SCAN single point with band energies (30 atoms, 160 k-points, bands at 224 k-points, spin-polarised): 6.0 min on 16 vCPUs (Intel Xeon).", "Together these used 4.7 vCPU-hours."]}}